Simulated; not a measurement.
{"formula": "BaAgGaF6", "space_group": "P312", "property": "second-order optical susceptibility", "method": {"name": "r²SCAN perturbation theory to third order, for the electrons at low frequency with the ions held", "program": "The DFT code, with our own scripts for the figures over directions", "known_error": "In our tests on 17 crystals with gaps over 1.5 eV in r²SCAN, a main entry was typically 15% from the one measured with infrared light and at worst 3 times it, in NaNO₂, and small entries were far rougher."}, "notes": ["The response has local fields but no excitons, and keeps r²SCAN's own gap, which is about 3.3 eV on its k-mesh, though a mesh can miss the band edges.", "d is half of χ⁽²⁾, in Voigt's notation with x along a and z along c. Symmetry, and Kleinman's at low frequency, gives the entries that aren't listed, and all change sign in the inverted crystal.", "A powder's d is Kurtz and Perry's root mean square over orientations, which ignores phase matching. The largest d is a size, without its sign.", "Miller's ratio is the powder's d over the cube of the mean linear susceptibility.", "A direction in square brackets is a lattice vector's.", "The remaining notes are on the crystal's structure and ground state.", "r²SCAN puts Cu's and Ag's filled d levels too high, so such a compound's gap is typically 1 to 2 eV too narrow, and can close."], "caution": "Some of these results are doubtful; see the notes after them.", "structure": {"cell": {"a": 5.794, "c": 5.236}, "sites": [["Ag", "1a", 0, 0, 0], ["Ba", "1d", "1/3", "2/3", 0.5], ["Ga", "1e", "2/3", "1/3", 0], ["F", "6l", 0.4003, 0.0627, 0.7918]], "relaxed_in": "r²SCAN", "starting_structure": "a calculated one from the Alexandria database"}, "values": {"powder_d_pm_per_V": 0.08, "largest_d_with_pump_and_harmonic_polarised_alike_pm_per_V": 0.11, "light_polarised_for_that_d": "along [1 −1 0]", "d_pm_per_V": {"d22": 0.11}, "refractive_indices_for_light_polarised": {"across c": 1.504, "along c": 1.473}, "miller_ratio_pm_per_V": 0.041}, "ground_state": {"method": "r²SCAN", "program": "dft", "energy_above_hull_meV_per_atom": 51, "magnetic_order": "none"}, "notes_on_the_results": {"notes": ["A vibration at Γ is imaginary, at 45i cm⁻¹, so in r²SCAN the crystal would distort, unless zero-point motion or heat holds it. The values are for the structure as it stands."]}, "run_times": {"this_property": ["r²SCAN DFPT Raman tensors and χ⁽²⁾ with their ground state (9 atoms, 3×3×3 k-mesh, 80-point k-mesh for the density and further k-points of its own for the field's response): 22 s on 16 vCPUs (AMD EPYC)."]}}